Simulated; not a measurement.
{"material": "amorphous SiO₂/largely crystalline HfO₂ with an oxide layer of 50% In and 50% Zr", "family": "dipole layers between amorphous silica and largely crystalline hafnia", "design": {"dopant": "Zr", "codopant": "In", "share": 50}, "added_cations_1e14_per_cm2": {"In": 3.63, "Zr": 3.63}, "method": "Learned potentials made this structure. NEP89 quenched the two films, and PET-MAD relaxed them, and then, with every mass set to 25 u, melted the middle of the stack at 5000 K, held it at 3200 K for 4.5 ps, cooled it to 1400 K in 9 ps and then to 100 K, and relaxed it. r²SCAN at 500 eV (PAW, Γ point, dipole correction) then relaxed it for up to 12 steps, towards 0.12 eV/Å. Atoms tagged 0 stayed where the potentials put them, and those tagged 2 moved as one body. The undoped stacks' and crystalline oxides' values were calculated beforehand in the DFT code, with the same PAW files. A threshold shift is the vacuum step of a blank, which is the same stack with a layer of HfO₂, less this stack's.", "check_against_measurements": "This method missed its check: for six elements, differences between mean shifts were 0.32 V off, where 0.25 was allowed and predicting no change gives 0.44. That supports a large change's direction, and not its size. The other quantities are unchecked. No measured shift was compared for In. No measured shift was compared for Zr.", "limits": "There is no silicon channel, gate metal or fixed charge, and the layer was put at the interface by hand. The potentials have no explicit long-range electrostatics. PET-MAD's energies favour large dipoles more than r²SCAN's do, so it probably exaggerates differences between layers. The slab's free faces can set its gap. The melt's height is fixed by an assumed volume for each oxide, which the added thickness mostly repeats.", "note": "This is one small glass. Its step scatters from glass to glass by 0.6 to 1.2 V, depending on the layer, so only the mean of many is a prediction. A state's shares are as the DFT code divides it among the atoms, and another division would give other shares.", "zero_of_the_shifts": "The blank only adds HfO₂ to HfO₂, which should shift nothing, yet its vacuum step lies 0.26 ± 0.05 V from that of the stack with no layer, for an unknown cause. So the zero of these shifts is unsure by about that much, and those from the blank were mostly more negative than the measured ones. This layer's mean shift is negative from the blank and positive from the stack with no layer, so the calculation doesn't show which way it moves a threshold.", "threshold_shift_of_all_cells_V": {"mean": -0.121, "standard_error": 0.066, "cells": 128, "mean_from_the_stack_with_no_layer": 0.144}, "r2SCAN": {"vacuum_step_hafnia_less_silica_eV": -1.104, "slab_gap_eV": 2.852, "highest_filled_state_shares": {"O": 0.95, "Si": 0.0, "Hf": 0.04, "Zr": 0.01, "In": 0.0}, "lowest_empty_state_shares": {"O": 0.51, "Si": 0.02, "Hf": 0.05, "Zr": 0.02, "In": 0.4}, "threshold_shift_V": 0.097, "largest_force_left_eV_per_angstrom": 0.089, "dopants": {"In": {"effective_coordination_number": 4.5, "oxygen_bond_angstrom": 2.11, "share_of_its_oxygens_on_Si": 0.39, "share_of_its_oxygens_on_Hf": 0.78}, "Zr": {"effective_coordination_number": 5.5, "oxygen_bond_angstrom": 2.1, "share_of_its_oxygens_on_Si": 0.3, "share_of_its_oxygens_on_Hf": 0.78}}, "Si_O_Si_bridges": 41, "oxygens_on_one_Si": 15, "O_O_bonds": 0}, "structure_from_the_learned_potentials": {"cell_angstrom": [10.5, 10.5, 29.0], "elements": "O Si O Si O O O O O O Si O Si O O O O Si O Si O O O Si O O Si O O O O Si Si Si O O Si O Si O O O O O O O Si Si Si O Si O Si Si O Si O O O O Si O Si Si O O O O O O Si O O Hf O O Hf Hf Hf Hf O Hf O O Hf O Hf Hf Hf Hf O Hf O O O Hf O O Hf Hf O O O O O O O O O O O Hf Hf O O O O O Hf O Hf Hf O Hf Hf O O O Hf O O O O O O O Hf O O O O O O O O O O O O O O Zr In O O O O Zr In O O In In O Zr Zr", "tags": "0111001110100100101001000110011000001110001100011101000001111011111110112112122221121222211112211221122221221212112122212112111222211211111212111111111111111111111111", "positions_angstrom": [[3.092, 1.121, 7.535], [0.016, 8.171, 11.65], [5.39, 6.009, 9.643], [5.74, 9.199, 10.835], [2.183, 6.984, 5.744], [3.866, 6.94, 7.784], [1.889, 2.381, 9.324], [10.423, 7.031, 10.484], [2.452, 0.648, 12.029], [9.058, 6.115, 8.453], [2.548, 9.936, 11.003], [5.565, 9.463, 7.376], [1.804, 0.98, 8.5], [0.574, 4.72, 9.264], [3.583, 2.873, 5.721], [0.832, 9.074, 6.382], [8.179, 0.86, 9.861], [8.568, 6.41, 6.942], [1.928, 10.253, 9.524], [7.041, 9.083, 7.938], [3.903, 4.361, 8.018], [10.216, 7.31, 13.01], [1.005, 6.893, 8.055], [4.42, 4.039, 6.504], [9.868, 6.897, 6.053], [5.68, 7.801, 11.623], [4.454, 1.009, 15.274], [9.535, 0.22, 5.374], [8.294, 2.97, 8.003], [1.48, 3.77, 11.532], [4.166, 9.632, 10.726], [8.001, 0.454, 5.907], [0.483, 0.132, 6.109], [3.167, 1.306, 5.93], [6.786, 10.088, 5.169], [8.024, 4.979, 6.32], [3.04, 4.913, 11.838], [7.228, 5.745, 11.556], [7.821, 4.249, 11.721], [7.524, 7.674, 7.184], [7.779, 2.079, 5.728], [0.487, 0.898, 7.556], [6.698, 8.929, 9.51], [9.355, 4.408, 12.14], [7.997, 10.326, 7.436], [5.934, 3.531, 6.71], [3.774, 6.914, 6.14], [8.5, 2.42, 9.519], [0.868, 3.372, 10.058], [1.55, 8.762, 11.573], [7.532, 3.424, 6.652], [4.715, 5.471, 12.21], [3.947, 5.738, 8.891], [5.308, 9.598, 5.78], [4.627, 8.132, 5.428], [0.841, 7.464, 6.531], [4.285, 0.281, 5.362], [7.56, 3.419, 10.374], [6.725, 10.19, 11.68], [9.375, 9.342, 11.364], [8.299, 0.092, 11.308], [4.343, 5.45, 5.676], [0.017, 6.208, 9.122], [5.749, 6.265, 11.202], [9.999, 2.545, 10.093], [2.139, 5.835, 12.808], [3.596, 3.565, 12.719], [3.029, 5.443, 10.238], [8.672, 1.164, 12.44], [1.712, 0.873, 5.297], [0.897, 9.293, 17.603], [6.915, 3.48, 12.845], [3.751, 3.152, 21.824], [5.25, 4.069, 13.913], [2.852, 3.079, 18.051], [8.952, 8.398, 23.779], [3.656, 10.23, 19.622], [10.249, 3.147, 23.407], [2.337, 8.399, 22.306], [5.001, 3.147, 23.409], [6.472, 10.147, 22.017], [6.152, 9.441, 16.475], [1.047, 3.547, 14.361], [9.001, 6.646, 21.821], [8.685, 10.202, 19.59], [8.952, 1.4, 23.779], [10.248, 6.646, 23.407], [10.25, 10.146, 23.408], [7.586, 1.397, 22.303], [2.301, 3.488, 16.099], [3.086, 8.354, 20.125], [4.098, 3.264, 19.701], [8.441, 2.821, 17.84], [9.001, 10.146, 21.822], [3.703, 8.4, 23.782], [9.394, 3.219, 16.001], [2.595, 1.503, 20.192], [3.702, 4.904, 23.783], [2.336, 4.9, 22.307], [4.288, 6.477, 19.85], [5.563, 3.663, 18.079], [0.893, 4.897, 23.829], [3.702, 1.4, 23.782], [8.952, 4.899, 23.78], [1.224, 6.649, 22.018], [1.184, 5.009, 16.702], [9.002, 3.148, 21.821], [6.145, 8.396, 23.827], [0.372, 3.764, 19.165], [6.474, 3.147, 22.018], [0.575, 9.703, 16.087], [5.0, 10.146, 23.408], [1.231, 1.898, 18.665], [7.846, 8.432, 20.112], [6.144, 1.397, 23.83], [0.634, 2.303, 16.814], [1.223, 3.148, 22.02], [1.223, 10.149, 22.019], [7.587, 4.897, 22.304], [7.647, 1.514, 20.061], [2.336, 1.399, 22.307], [8.031, 6.533, 19.207], [10.135, 1.265, 19.685], [7.586, 8.398, 22.304], [6.527, 1.893, 18.116], [5.113, 4.791, 20.368], [7.471, 3.068, 15.426], [3.751, 10.148, 21.823], [5.0, 6.646, 23.407], [6.472, 6.647, 22.016], [3.752, 6.65, 21.823], [7.938, 4.79, 20.15], [4.424, 9.877, 15.282], [0.894, 8.398, 23.831], [7.639, 5.672, 17.335], [5.36, 7.546, 16.231], [9.08, 3.131, 19.745], [4.136, 4.307, 15.628], [9.988, 6.435, 18.822], [0.894, 1.397, 23.831], [5.044, 1.413, 19.468], [6.144, 4.896, 23.829], [4.719, 9.429, 18.113], [1.634, 7.834, 17.59], [10.046, 9.323, 18.464], [9.367, 1.491, 15.008], [1.986, 10.376, 18.272], [7.536, 10.48, 17.822], [5.302, 1.885, 14.15], [5.374, 1.166, 16.642], [6.283, 5.505, 14.927], [1.252, 5.672, 18.527], [9.117, 10.065, 15.823], [9.522, 5.078, 14.948], [8.004, 8.315, 16.167], [7.173, 10.4, 14.952], [3.614, 6.108, 17.924], [5.578, 5.486, 16.997], [2.047, 2.204, 13.131], [2.559, 5.048, 20.101], [2.972, 1.682, 15.158], [3.547, 8.071, 16.954], [8.085, 6.433, 15.425], [5.977, 6.774, 18.818], [0.238, 5.296, 13.236], [7.474, 1.653, 13.987]]}, "structure_after_r2SCAN": {"cell_angstrom": [10.5, 10.5, 29.0], "elements": "O Si O Si O O O O O O Si O Si O O O O Si O Si O O O Si O O Si O O O O Si Si Si O O Si O Si O O O O O O O Si Si Si O Si O Si Si O Si O O O O Si O Si Si O O O O O O Si O O Hf O O Hf Hf Hf Hf O Hf O O Hf O Hf Hf Hf Hf O Hf O O O Hf O O Hf Hf O O O O O O O O O O O Hf Hf O O O O O Hf O Hf Hf O Hf Hf O O O Hf O O O O O O O Hf O O O O O O O O O O O O O O Zr In O O O O Zr In O O In In O Zr Zr", "tags": "0111001110100100101001000110011000001110001100011101000001111011111110112112122221121222211112211221122221221212112122212112111222211211111212111111111111111111111111", "positions_angstrom": [[3.092, 1.121, 7.535], [-0.001, 8.222, 11.624], [5.393, 6.041, 9.616], [5.733, 9.245, 10.825], [2.183, 6.984, 5.744], [3.866, 6.94, 7.784], [1.888, 2.383, 9.317], [10.458, 7.011, 10.509], [2.458, 0.7, 12.022], [9.058, 6.115, 8.453], [2.542, 9.976, 11.01], [5.565, 9.463, 7.376], [1.804, 0.98, 8.5], [0.573, 4.716, 9.23], [3.583, 2.873, 5.721], [0.832, 9.074, 6.382], [8.158, 0.877, 9.832], [8.568, 6.41, 6.942], [1.926, 10.258, 9.522], [7.041, 9.083, 7.938], [3.903, 4.361, 8.018], [10.162, 7.421, 13.007], [1.005, 6.893, 8.055], [4.42, 4.039, 6.504], [9.868, 6.897, 6.053], [5.698, 7.851, 11.62], [4.37, 1.204, 15.173], [9.535, 0.22, 5.374], [8.294, 2.97, 8.003], [1.483, 3.811, 11.5], [4.157, 9.658, 10.727], [8.001, 0.454, 5.907], [0.483, 0.132, 6.109], [3.167, 1.306, 5.93], [6.786, 10.088, 5.169], [8.024, 4.979, 6.32], [3.075, 4.994, 11.821], [7.265, 5.816, 11.462], [7.847, 4.319, 11.634], [7.524, 7.674, 7.184], [7.779, 2.079, 5.728], [0.487, 0.898, 7.556], [6.696, 8.949, 9.509], [9.39, 4.476, 12.0], [7.997, 10.326, 7.436], [5.934, 3.531, 6.71], [3.774, 6.914, 6.14], [8.503, 2.429, 9.508], [0.866, 3.379, 10.044], [1.526, 8.814, 11.576], [7.532, 3.424, 6.652], [4.746, 5.543, 12.168], [3.947, 5.738, 8.891], [5.308, 9.598, 5.78], [4.627, 8.132, 5.428], [0.841, 7.464, 6.531], [4.285, 0.281, 5.362], [7.553, 3.444, 10.325], [6.712, 10.244, 11.663], [9.35, 9.358, 11.273], [8.289, 0.115, 11.274], [4.343, 5.45, 5.676], [0.018, 6.207, 9.122], [5.776, 6.328, 11.161], [10.002, 2.539, 10.081], [2.146, 5.95, 12.73], [3.607, 3.67, 12.718], [3.026, 5.475, 10.219], [8.677, 1.18, 12.405], [1.712, 0.873, 5.297], [0.949, 9.749, 17.4], [6.958, 3.573, 12.773], [3.769, 3.644, 21.595], [5.329, 4.208, 13.888], [2.804, 3.564, 17.854], [8.97, 8.89, 23.55], [3.647, 10.675, 19.394], [10.266, 3.639, 23.178], [2.355, 8.892, 22.077], [5.018, 3.64, 23.179], [6.49, 10.64, 21.788], [6.158, 9.671, 16.43], [0.992, 3.728, 14.21], [9.019, 7.139, 21.592], [8.719, 10.684, 19.416], [8.969, 1.892, 23.55], [10.266, 7.139, 23.178], [10.268, 10.638, 23.179], [7.603, 1.89, 22.074], [2.265, 3.879, 15.896], [3.024, 8.836, 19.946], [4.106, 3.729, 19.475], [8.394, 3.227, 17.664], [9.018, 10.638, 21.592], [3.72, 8.892, 23.553], [9.238, 3.486, 15.841], [2.601, 1.982, 19.973], [3.72, 5.396, 23.554], [2.354, 5.393, 22.078], [4.289, 6.998, 19.592], [5.552, 4.037, 17.888], [0.91, 5.39, 23.6], [3.72, 1.893, 23.552], [8.97, 5.391, 23.55], [1.241, 7.142, 21.789], [1.301, 5.514, 16.391], [9.02, 3.64, 21.591], [6.163, 8.889, 23.598], [0.336, 4.251, 18.934], [6.492, 3.639, 21.789], [0.584, 10.093, 15.874], [5.018, 10.639, 23.179], [1.211, 2.373, 18.492], [7.876, 8.906, 19.877], [6.162, 1.889, 23.6], [0.554, 2.763, 16.65], [1.241, 3.64, 21.79], [1.241, 10.642, 21.79], [7.604, 5.39, 22.074], [7.635, 1.972, 19.841], [2.353, 1.891, 22.078], [8.07, 7.013, 18.915], [10.134, 1.767, 19.524], [7.603, 8.89, 22.075], [6.498, 2.283, 17.866], [5.088, 5.297, 20.095], [7.225, 3.202, 15.338], [3.769, 10.641, 21.594], [5.017, 7.139, 23.178], [6.49, 7.139, 21.787], [3.77, 7.142, 21.594], [7.966, 5.303, 19.916], [4.283, 10.07, 15.205], [0.912, 8.89, 23.602], [7.647, 5.957, 17.124], [5.389, 7.844, 15.987], [9.054, 3.622, 19.535], [4.164, 4.581, 15.504], [10.018, 6.918, 18.506], [0.912, 1.889, 23.602], [5.033, 1.828, 19.236], [6.162, 5.388, 23.6], [4.682, 9.694, 17.969], [1.665, 8.287, 17.415], [10.093, 9.841, 18.262], [9.222, 1.721, 14.948], [2.01, 10.864, 18.037], [7.583, 10.881, 17.616], [5.244, 1.968, 14.005], [5.305, 1.37, 16.512], [6.33, 5.762, 14.746], [1.28, 6.113, 18.259], [9.077, 10.334, 15.865], [9.427, 5.264, 14.777], [8.044, 8.545, 16.27], [7.112, 10.482, 14.826], [3.628, 6.561, 17.684], [5.592, 5.857, 16.8], [2.052, 2.305, 13.079], [2.555, 5.548, 19.868], [2.923, 1.943, 15.102], [3.504, 8.46, 16.552], [8.113, 6.766, 15.232], [6.021, 7.23, 18.561], [0.242, 5.397, 13.11], [7.394, 1.723, 13.876]]}, "run_times": ["melt and quench of 2 cells with the learned potential PET-MAD, 64 runs (166 atoms): 2,356 to 4,833 s each on 4 vCPUs (AMD EPYC, Intel Xeon).", "r²SCAN relaxation, 128 runs (166 atoms): 92 to 1,070 s each on 16 vCPUs (AMD EPYC, Intel Xeon).", "HSE06 single point, 4 runs (166 atoms): 469 to 972 s each on 16 vCPUs (AMD EPYC, Intel Xeon)."]}